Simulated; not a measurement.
{"formula": "RbBaAs", "space_group": "Pnma", "property": "spin–orbit splittings at the band edges", "method": {"name": "r²SCAN with spin–orbit coupling", "program": "dft", "known_error": "In our tests on 11 semiconductors with no atom heavier than tellurium, r²SCAN's split-off energies were typically 5% under the measured ones (in Carrier and Wei, arXiv:cond-mat/0403409), while its gaps are usually too narrow, and its spin splittings have had only one test against measurement (Sakano et al., arXiv:1205.3005)."}, "notes": ["The bands, and so the gap, were made self-consistent with spin–orbit coupling, with no atom moved.", "The crystal has an inversion, which with time reversal keeps every level twofold, so no band's spins are split.", "The remaining notes are on the crystal's structure and ground state.", "The gap in r²SCAN+rVV10 is typically 20 to 30% too narrow, by our tests."], "values": {"r²SCAN_gap_without_the_coupling_eV": 1.49, "r²SCAN_gap_with_the_coupling_eV": 1.49, "valence_top_at": "Γ", "conduction_bottom_at": "Γ", "valence_spin_splitting_meV": 0, "valence_spin_splitting_coefficient_α_eV_Å": 0, "conduction_spin_splitting_meV": 0, "conduction_spin_splitting_coefficient_α_eV_Å": 0}, "structure": {"cell": {"a": 8.711, "b": 5.491, "c": 9.574}, "sites": [["Rb", "4c", 0.0101, 0.25, 0.1807], ["Ba", "4c", 0.1608, 0.25, 0.5881], ["As", "4c", 0.2851, 0.25, 0.9076]], "relaxed_in": "r²SCAN+rVV10", "starting_structure": "a calculated one from the Open Quantum Materials Database"}, "ground_state": {"method": "r²SCAN+rVV10", "program": "dft", "energy_above_hull_meV_per_atom": 0, "magnetic_order": "none"}, "notes_on_the_results": {"notes": ["Without the coupling, neither edge is a threefold level that lies clear of the other bands, so no split-off energy is given."]}, "run_times": {"this_property": ["r²SCAN single point, 2 runs (12 atoms): 14 s (24 k-points) and 17 s (90 k-points) on 4 vCPUs (Intel Xeon).", "r²SCAN single point with band energies, 2 runs (12 atoms, 24 k-points): 12 s (bands at 4 k-points) and 31 s (bands at 35 k-points) on 4 vCPUs (Intel Xeon).", "r²SCAN+SOC single point with band energies (12 atoms, 24 k-points, with a search for the band edges over many further k-points): 16 s on 16 vCPUs (Intel Xeon).", "Together these used 9.2 vCPU-minutes."]}}